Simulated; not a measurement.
{"formula": "CdAl2S4", "space_group": "Fd-3m", "property": "Seebeck coefficient against doping and temperature", "of": {"carriers": "electrons"}, "method": {"name": "Boltzmann equation at a constant relaxation time, on HSE06's bands with spin–orbit coupling, as our own script fitted them to its levels and r²SCAN's", "program": "The DFT code and BoltzTraP2 26.3.1", "known_error": "In our only tests with gaps over 1 eV in r²SCAN, on three oxides and TiCoSb, whose gaps reach 2.2 eV, it fell short of all 14 measured coefficients, typically by a third."}, "notes": ["BoltzTraP2 interpolated the bands from 127 k-points that symmetry leaves distinct, and misses further points near the edges by about 1 meV.", "Each mass is that of one parabolic band with as many electrons and the same conductivity or Seebeck coefficient.", "While one sign of carrier conducts, the coefficient depends on how the relaxation time changes with energy, and not on its length. The second set of values has scattering in proportion to the density of states, which in doped crystals missed measurements by more, nearly always falling short, and sometimes had the wrong sign.", "The highest power factor is sought among the dopings of 10¹⁷ to 10²¹ per cm³ that give the coefficient the carriers' own sign, and leave the Fermi level within 0.5 eV of the gap.", "Doping only moves the Fermi level in the static crystal's bands, which is crude at 10²¹ per cm³. Phonon drag and polarons are left out, and whether the crystal can be so doped or so heated isn't calculated.", "The remaining notes are on the crystal's structure and ground state.", "A real form can lie above another if it is made at high pressure or temperature. DFT can also misrank two forms, as r²SCAN puts rutile above anatase, and hcp Co above bcc.", "The gap in r²SCAN is typically 20 to 30% too narrow, by our tests."], "caution": "The crystal's structure or ground state is in some doubt; see the notes after the results.", "structure": {"origin_choice": 2, "cell": {"a": 10.3}, "sites": [["Cd", "8a", 0.125, 0.125, 0.125], ["Al", "16d", 0.5, 0.5, 0.5], ["S", "32e", 0.2643, 0.2643, 0.2643]], "relaxed_in": "r²SCAN", "starting_structure": "a calculated one from the Materials Project"}, "values": {"net_doping_per_cm3": [1e+18, 1e+19, 1e+20, 1e+21], "seebeck_coefficient_microvolt_per_K": {"300 K": [-469, -278, -117, -34], "600 K": [-576, -380, -196, -67], "900 K": [-637, -440, -249, -97]}, "seebeck_coefficient_with_scattering_by_density_of_states_microvolt_per_K": {"300 K": [-370, -192, -76, -17], "600 K": [-498, -304, -138, -35], "900 K": [-565, -368, -185, -54]}, "conductivity_over_relaxation_time_1e18_per_ohm_m_s": {"300 K": [0.06, 0.6, 6.0, 56], "600 K": [0.059, 0.59, 5.9, 55], "900 K": [0.058, 0.58, 5.7, 54]}, "fermi_level_above_the_conduction_band_bottom_eV": {"300 K": [-0.06, 0.0, 0.1, 0.37], "600 K": [-0.2, -0.08, 0.07, 0.36], "900 K": [-0.35, -0.17, 0.02, 0.34]}, "conductivity_mass_in_electron_masses": {"300 K": [0.47, 0.47, 0.47, 0.51], "600 K": [0.48, 0.48, 0.48, 0.51], "900 K": [0.49, 0.49, 0.49, 0.52]}, "seebeck_mass_in_electron_masses": {"300 K": [0.82, 0.86, 0.94, 1.1], "600 K": [0.95, 0.96, 0.99, 1.1], "900 K": [1.0, 1.0, 1.0, 1.2]}, "highest_power_factor_over_relaxation_time_1e10_W_per_m_K2_s": {"300 K": 8.2, "600 K": 27, "900 K": 52}, "doping_at_that_power_factor_per_cm3": {"300 K": 1e+20, "600 K": 4e+20, "900 K": 7e+20}, "seebeck_coefficient_at_that_power_factor_microvolt_per_K": {"300 K": -117, "600 K": -108, "900 K": -115}, "gap_of_these_bands_eV": 3.49}, "ground_state": {"method": "r²SCAN", "program": "dft", "energy_above_hull_meV_per_atom": 23, "magnetic_order": "none"}, "notes_on_the_results": {"notes": ["The bands are r²SCAN's, corrected by a fit to HSE06's own levels at 36 k-points. Near the edges the fit misses a point that is left out of it by about 6 meV, on average.", "The bands have a gap of 3.49 eV, against a gap of 2.97 eV in r²SCAN with spin–orbit coupling.", "Within 0.3 eV of their bottom, the conduction bands have minima at Γ (one valley), at Γ (one valley, shared by 2 bands, 0.03 eV higher) and at Γ (one valley, 0.18 eV higher).", "The remaining notes are on the crystal's structure and ground state.", "The crystal lies 23 meV per atom above another structure of this formula, a measured one (COD 1537364) in space group I-4."]}, "run_times": {"this_property": ["r²SCAN+SOC single point with band energies, 5 runs (14 atoms, 4×4×4 k-mesh): from 6 s (bands at 3 k-points) to 21 s (bands at 72 k-points) on 16 vCPUs (Intel Xeon), summing to 70 s.", "Gaussian-process model of a hybrid's correction to the bands, 3 runs: 1 s each on 4 vCPUs (AMD EPYC), summing to 3 s.", "HSE06+SOC single point with band energies, 2 runs (14 atoms, 16 k-points, light settings): 47 s (bands at 15 k-points) and 87 s (bands at 18 k-points) on 16 vCPUs.", "BoltzTraP2, band interpolation and Boltzmann transport (14 atoms, 17 bands, 127 irreducible k-points): 4 s on 4 vCPUs (AMD EPYC).", "BoltzTraP2, band interpolation and search for valleys (14 atoms, 17 bands, 127 irreducible k-points): 2 s on 4 vCPUs (AMD EPYC).", "Together these used 55 vCPU-minutes."]}}